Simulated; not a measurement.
{"formula": "Pb2CdI6", "space_group": "P-31m", "property": "refractive index and optical absorption", "method": {"name": "r²SCAN with spin–orbit coupling, by independent particles, with the shift that would give HSE06's gap without the coupling, and without excitons, local fields or phonons", "program": "dft", "known_error": "In our tests it missed 15 measured gaps of compounds of Tl, Pb or Bi by 0.4 eV on average, mostly too low, and eight refractive indices were 4% too high."}, "notes": ["Each transition is smeared by 0.1 eV, which limits how well an onset is placed.", "Local fields would lower the index and the absorption most for light polarised perpendicular to its layers. In our tests on four layered semiconductors, that index less the one within the layers was 0.2 to 0.6 too high, so a large birefringence may be half the real one, and a small one many times too small or of the wrong sign.", "If this is a halide perovskite, its gap with the coupling is far too narrow: in our tests by 0.5 eV with germanium, and in static cubic cells by 1.1 to 2.1 with tin and 1.5 with lead.", "The remaining notes are on the crystal's structure and ground state.", "Without spin–orbit coupling, the gap in r²SCAN+rVV10 of a halide of Tl or Pb is typically about 10% too narrow.", "With spin–orbit coupling a gap in r²SCAN+rVV10 is usually too narrow, so it needn't be nearer the real one than the gap without."], "structure": {"cell": {"a": 7.752, "c": 7.023}, "sites": [["Pb", "2c", "1/3", "2/3", 0], ["Cd", "1a", 0, 0, 0], ["I", "6k", 0.3127, 0, 0.2576]], "relaxed_in": "r²SCAN+rVV10", "starting_structure": "a calculated one, made by putting other elements into a structure from the Materials Project or the Crystallography Open Database and relaxing it with the learned potential PET-OMat"}, "values": {"refractive_index_at_long_wavelengths": 2.46, "electronic_permittivity": 6.05, "refractive_index_at_589_nm": 2.72, "refractive_index_at_589_nm_by_polarisation": {"across c": 2.78, "along c": 2.62}, "birefringence_at_long_wavelengths": 0.097, "birefringence_at_589_nm": 0.163, "abbe_number": null, "onset_of_direct_absorption_at_1_per_μm_eV": 2.61, "onset_above_band_gap_eV": 0.04, "onset_of_direct_absorption_at_10_per_μm_eV": 2.86, "direct_absorption_at_589_nm_per_μm": 0, "efficiency_of_an_ideal_solar_cell_0.5_μm_thick_by_direct_absorption_percent": 10.3}, "ground_state": {"method": "r²SCAN+rVV10", "program": "dft", "energy_above_hull_meV_per_atom": 11, "magnetic_order": "none"}, "notes_on_the_results": {"notes": ["Every transition is moved up by 0.36 eV, which without the coupling would make the least direct gap 3.30 eV, as in HSE06. The coupling narrows r²SCAN's least direct gap by 0.73 eV, to 2.21 eV, which the shift makes 2.57 eV. The band gap is taken as 2.57 eV too, since the change in r²SCAN's would leave the one in HSE06 at 2.67 eV, above that direct gap.", "Some polarisation reaches 1 per μm at 2.59 eV, and at 2.69 eV all of them do, a spread of 0.10 eV. By axis, it is first reached at 2.59 eV across c and 2.69 eV along c.", "Up to 10 eV, the mean ε₂, smoothed by 0.1 eV, has peaks of 8.4 at 3.7 eV, 8.8 at 4.9 eV and 4.3 at 7.2 eV.", "The mean index rises by 0.3387 from 656 to 486 nm, for an Abbe number of 5.1, which doesn't count, since the crystal absorbs at or near those wavelengths.", "Sunlight (AM1.5G) offers 5.4 mA/cm² above the band gap of 2.57 eV, of which a film 500 nm thick on a mirror, with no reflection at its front, absorbs 4.9. With only the radiative loss of a perfect absorber with that gap, a film's efficiency would be 10.3%.", "Without the coupling, by the same functional and shift, absorption would reach 1 per μm at 3.31 eV, which is 0.26 eV above its band gap of 3.05 eV; the spread between polarisations would be 0.09 eV; the index at 589 nm would be 2.55; the Abbe number would be 10.7; a film's efficiency would be 1.9%."]}, "run_times": {"this_property": ["r²SCAN single point, 2 runs (9 atoms): 11 s (36 k-points) and 18 s (150 k-points) on 4 vCPUs (Intel Xeon).", "r²SCAN single point with band energies, 5 runs (9 atoms, 36 k-points): from 19 s (bands at 19 k-points) to 27 s (bands at 47 k-points) on 4 vCPUs (Intel Xeon), summing to 1.9 min.", "HSE06 single point with band energies (9 atoms, 36 k-points, bands at 4 k-points): 24 s on 16 vCPUs (AMD EPYC 9R45).", "r²SCAN+SOC single point with band energies (9 atoms, 36 k-points, with a search for the band edges over many further k-points): 15 s on 16 vCPUs (Intel Xeon).", "r²SCAN+SOC single point with independent-particle optics (9 atoms, 4×4×4 k-mesh, 16×16×16 k-mesh for the optics, 274 bands): 21 min on 16 vCPUs (Intel Xeon).", "r²SCAN single point with independent-particle optics (9 atoms, 4×4×4 k-mesh, 16×16×16 k-mesh for the optics, 137 bands): 1.7 min on 16 vCPUs (Intel Xeon).", "r²SCAN single point with independent-particle optics (9 atoms, 4×4×4 k-mesh, 137 bands, k·p interpolation between the k-points): 77 s on 4 vCPUs (Intel Xeon).", "Together these used 6.4 vCPU-hours."]}}